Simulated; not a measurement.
{"material": "amorphous SiO₂/largely crystalline HfO₂ with an oxide layer of 75% Sn and 25% Nb", "family": "dipole layers between amorphous silica and largely crystalline hafnia", "design": {"dopant": "Sn", "codopant": "Nb", "share": 25}, "added_cations_1e14_per_cm2": {"Nb": 1.81, "Sn": 5.44}, "method": "Learned potentials made this structure. NEP89 quenched the two films, and PET-MAD relaxed them, and then, with every mass set to 25 u, melted the middle of the stack at 5000 K, held it at 3200 K for 4.5 ps, cooled it to 1400 K in 9 ps and then to 100 K, and relaxed it. r²SCAN at 500 eV (PAW, Γ point, dipole correction) then relaxed it for up to 12 steps, towards 0.12 eV/Å. Atoms tagged 0 stayed where the potentials put them, and those tagged 2 moved as one body. The undoped stacks' and crystalline oxides' values were calculated beforehand in the DFT code, with the same PAW files. A threshold shift is the vacuum step of a blank, which is the same stack with a layer of HfO₂, less this stack's.", "check_against_measurements": "This method missed its check: for six elements, differences between mean shifts were 0.32 V off, where 0.25 was allowed and predicting no change gives 0.44. That supports a large change's direction, and not its size. The other quantities are unchecked. No measured shift was compared for Nb. No measured shift was compared for Sn.", "limits": "There is no silicon channel, gate metal or fixed charge, and the layer was put at the interface by hand. The potentials have no explicit long-range electrostatics. PET-MAD's energies favour large dipoles more than r²SCAN's do, so it probably exaggerates differences between layers. The slab's free faces can set its gap. The melt's height is fixed by an assumed volume for each oxide, which the added thickness mostly repeats.", "note": "This is one small glass. Its step scatters from glass to glass by 0.6 to 1.2 V, depending on the layer, so only the mean of many is a prediction. A state's shares are as the DFT code divides it among the atoms, and another division would give other shares.", "zero_of_the_shifts": "The blank only adds HfO₂ to HfO₂, which should shift nothing, yet its vacuum step lies 0.26 ± 0.05 V from that of the stack with no layer, for an unknown cause. So the zero of these shifts is unsure by about that much, and those from the blank were mostly more negative than the measured ones. This layer's mean shift is negative from the blank and positive from the stack with no layer, so the calculation doesn't show which way it moves a threshold.", "threshold_shift_of_all_cells_V": {"mean": -0.129, "standard_error": 0.076, "cells": 112, "mean_from_the_stack_with_no_layer": 0.129}, "r2SCAN": {"vacuum_step_hafnia_less_silica_eV": -1.074, "slab_gap_eV": 2.739, "highest_filled_state_shares": {"O": 0.96, "Si": 0.0, "Hf": 0.04, "Sn": 0.0, "Nb": 0.0}, "lowest_empty_state_shares": {"O": 0.52, "Si": 0.02, "Hf": 0.02, "Sn": 0.29, "Nb": 0.15}, "threshold_shift_V": -0.552, "largest_force_left_eV_per_angstrom": 0.053, "dopants": {"Nb": {"effective_coordination_number": 4.67, "oxygen_bond_angstrom": 1.927, "share_of_its_oxygens_on_Si": 0.5, "share_of_its_oxygens_on_Hf": 0.2}, "Sn": {"effective_coordination_number": 5.08, "oxygen_bond_angstrom": 2.03, "share_of_its_oxygens_on_Si": 0.33, "share_of_its_oxygens_on_Hf": 0.46}}, "Si_O_Si_bridges": 42, "oxygens_on_one_Si": 12, "O_O_bonds": 0}, "structure_from_the_learned_potentials": {"cell_angstrom": [10.5, 10.5, 30.0], "elements": "O Si O O O O O O O O O O O Si Si Si O O Si Si O O O O Si Si O Si Si O Si O Si O O O O Si O Si Si O O O Si O O O O O Si O O O O O O O Si O Si O Si O O Si Si Si Si O O O O Hf O O O Hf O O O Hf O O Hf O O Hf Hf O O Hf O O O O Hf O O O O Hf Hf O Hf O Hf Hf O Hf O O O Hf O O Hf O O Hf O O O Hf Hf O Hf O O O O Hf Hf O O Hf O O O O O Hf O O O Sn Nb O O Sn O Sn O Sn O O O O Sn O O O Sn O O O O Nb O", "tags": "1001100011101111001100100000111001101100011111010110100111100001110011001211212221112211222111111221212222212112122211212211211122122112211122211111111111111111111111111", "positions_angstrom": [[0.558, 1.72, 16.269], [8.002, 7.991, 6.341], [7.133, 3.147, 7.712], [7.903, 6.547, 9.788], [0.714, 4.313, 10.006], [8.863, 3.274, 5.804], [6.727, 7.056, 5.954], [1.797, 2.548, 8.791], [0.05, 7.407, 12.143], [5.237, 2.511, 11.559], [2.125, 6.254, 11.18], [3.029, 1.208, 6.877], [6.997, 8.661, 14.834], [10.333, 0.915, 15.015], [0.659, 0.866, 12.155], [1.871, 5.738, 15.327], [7.755, 9.486, 5.679], [6.931, 1.698, 5.455], [4.758, 4.081, 11.371], [7.903, 7.513, 13.974], [6.109, 5.636, 8.087], [7.339, 0.576, 7.815], [0.274, 1.817, 10.881], [2.779, 5.827, 8.693], [5.842, 5.8, 6.5], [6.678, 1.872, 8.582], [9.803, 2.257, 8.26], [6.895, 0.259, 6.257], [4.759, 9.161, 9.833], [2.342, 8.255, 13.004], [1.538, 6.922, 12.519], [10.271, 7.116, 8.472], [10.006, 3.238, 6.941], [7.28, 6.295, 17.011], [4.363, 9.924, 13.296], [5.298, 10.439, 6.259], [5.792, 5.1, 10.596], [6.187, 1.212, 11.228], [10.113, 4.796, 7.387], [2.876, 5.554, 7.093], [8.895, 7.682, 9.13], [7.185, 1.883, 10.114], [6.802, 0.531, 12.571], [5.587, 10.4, 10.476], [9.589, 8.655, 11.818], [0.137, 9.794, 15.106], [8.03, 8.326, 7.926], [3.355, 4.049, 10.562], [1.516, 6.285, 6.508], [6.974, 6.281, 13.515], [3.097, 9.501, 12.318], [4.183, 9.732, 8.425], [8.254, 8.399, 12.671], [0.881, 2.665, 6.292], [4.234, 6.1, 6.369], [9.259, 8.758, 10.247], [6.728, 2.156, 17.275], [4.481, 4.675, 12.852], [2.197, 5.087, 10.066], [3.01, 3.944, 6.899], [10.464, 6.344, 7.048], [6.355, 4.455, 5.685], [4.367, 0.51, 7.462], [0.654, 4.878, 16.098], [3.556, 8.933, 10.886], [6.305, 6.269, 9.569], [2.219, 2.569, 7.211], [7.271, 3.165, 6.099], [0.398, 2.734, 9.541], [5.532, 7.726, 9.702], [9.401, 7.14, 6.042], [5.075, 1.674, 8.365], [0.244, 4.984, 20.639], [9.094, 10.117, 24.117], [7.29, 7.899, 20.935], [7.467, 4.995, 20.484], [5.594, 8.653, 22.724], [9.129, 3.737, 20.325], [2.094, 0.876, 22.537], [2.095, 3.401, 22.725], [7.344, 0.91, 24.493], [7.552, 6.508, 19.089], [4.749, 6.986, 15.357], [0.449, 7.826, 20.959], [7.343, 7.534, 23.013], [3.842, 6.161, 24.485], [9.207, 5.143, 18.541], [5.034, 3.52, 17.246], [2.094, 10.118, 24.118], [3.845, 8.969, 24.545], [9.092, 0.87, 22.534], [5.745, 8.9, 19.91], [1.872, 7.933, 18.887], [1.588, 5.852, 13.729], [3.848, 8.368, 20.749], [7.424, 2.53, 20.939], [6.957, 1.584, 19.248], [3.844, 0.911, 24.488], [2.094, 8.651, 22.726], [9.151, 7.004, 14.835], [5.595, 6.127, 22.532], [2.044, 3.911, 20.36], [3.844, 2.286, 23.018], [9.094, 3.396, 22.729], [5.594, 4.87, 24.114], [7.341, 3.72, 24.544], [3.842, 7.537, 23.015], [0.391, 1.134, 18.968], [7.343, 8.968, 24.54], [3.588, 6.602, 18.904], [3.814, 2.967, 20.96], [0.345, 3.718, 24.544], [5.273, 0.305, 19.057], [5.595, 10.119, 24.117], [9.096, 8.648, 22.726], [0.341, 6.159, 24.494], [9.033, 9.151, 20.664], [2.982, 4.487, 15.556], [9.097, 6.12, 22.533], [1.99, 9.202, 20.479], [2.088, 6.125, 22.535], [3.845, 3.72, 24.543], [1.931, 5.331, 18.741], [0.328, 6.525, 19.245], [0.344, 7.531, 23.019], [9.027, 2.126, 18.944], [5.38, 4.504, 20.79], [5.998, 4.022, 15.522], [0.345, 8.967, 24.545], [7.343, 6.162, 24.485], [3.591, 5.394, 20.568], [2.094, 4.869, 24.117], [7.343, 2.283, 23.019], [9.139, 7.717, 19.331], [4.387, 5.289, 17.655], [0.344, 2.282, 23.017], [5.594, 3.403, 22.723], [0.174, 10.324, 20.482], [6.891, 8.457, 18.29], [2.393, 0.203, 19.155], [5.597, 0.877, 22.536], [9.094, 4.868, 24.117], [0.342, 0.908, 24.489], [0.403, 2.483, 20.821], [10.204, 10.083, 12.174], [7.556, 2.58, 15.529], [5.949, 10.342, 14.205], [2.013, 7.206, 15.935], [1.516, 2.84, 18.591], [5.399, 5.479, 14.34], [5.963, 1.557, 14.755], [1.806, 3.219, 16.654], [8.842, 3.994, 15.467], [3.858, 0.014, 17.638], [3.604, 2.092, 17.007], [2.195, 0.332, 12.098], [5.57, 6.558, 19.628], [5.685, 3.354, 19.14], [9.194, 5.709, 16.385], [4.398, 8.425, 18.116], [8.717, 1.042, 15.088], [2.418, 9.786, 16.524], [5.893, 7.995, 16.624], [0.421, 1.555, 13.617], [5.241, 9.929, 16.104], [0.013, 9.957, 17.831], [7.513, 10.307, 20.1], [0.857, 8.8, 16.578], [10.341, 7.173, 17.252]]}, "structure_after_r2SCAN": {"cell_angstrom": [10.5, 10.5, 30.0], "elements": "O Si O O O O O O O O O O O Si Si Si O O Si Si O O O O Si Si O Si Si O Si O Si O O O O Si O Si Si O O O Si O O O O O Si O O O O O O O Si O Si O Si O O Si Si Si Si O O O O Hf O O O Hf O O O Hf O O Hf O O Hf Hf O O Hf O O O O Hf O O O O Hf Hf O Hf O Hf Hf O Hf O O O Hf O O Hf O O Hf O O O Hf Hf O Hf O O O O Hf Hf O O Hf O O O O O Hf O O O Sn Nb O O Sn O Sn O Sn O O O O Sn O O O Sn O O O O Nb O", "tags": "1001100011101111001100100000111001101100011111010110100111100001110011001211212221112211222111111221212222212112122211212211211122122112211122211111111111111111111111111", "positions_angstrom": [[0.142, 2.085, 16.186], [8.002, 7.991, 6.341], [7.133, 3.147, 7.712], [7.875, 6.577, 9.802], [0.658, 4.378, 9.926], [8.863, 3.274, 5.804], [6.727, 7.056, 5.954], [1.797, 2.548, 8.791], [-0.139, 7.584, 12.156], [5.138, 2.591, 11.474], [1.931, 6.379, 11.13], [3.029, 1.208, 6.877], [6.7, 9.014, 14.738], [9.941, 1.239, 14.945], [0.453, 1.016, 12.142], [1.543, 6.1, 15.328], [7.755, 9.486, 5.679], [6.931, 1.698, 5.455], [4.661, 4.163, 11.363], [7.568, 7.847, 13.875], [6.109, 5.636, 8.087], [7.339, 0.576, 7.815], [0.144, 1.959, 10.861], [2.779, 5.827, 8.693], [5.842, 5.8, 6.5], [6.678, 1.872, 8.582], [9.803, 2.257, 8.26], [6.895, 0.259, 6.257], [4.736, 9.207, 9.852], [2.2, 8.417, 12.912], [1.361, 7.101, 12.456], [10.271, 7.116, 8.472], [10.006, 3.238, 6.941], [6.873, 6.755, 16.915], [4.168, 10.188, 13.2], [5.298, 10.439, 6.259], [5.708, 5.168, 10.595], [6.115, 1.3, 11.203], [10.113, 4.796, 7.387], [2.876, 5.554, 7.093], [8.895, 7.682, 9.13], [7.16, 1.928, 10.115], [6.7, 0.72, 12.593], [5.591, 10.434, 10.485], [9.405, 8.819, 11.772], [-0.315, 10.122, 15.103], [8.03, 8.326, 7.926], [3.232, 4.144, 10.61], [1.516, 6.285, 6.508], [6.587, 6.658, 13.402], [2.936, 9.679, 12.245], [4.183, 9.732, 8.425], [8.01, 8.613, 12.53], [0.881, 2.665, 6.292], [4.234, 6.1, 6.369], [9.224, 8.836, 10.177], [6.258, 2.556, 17.183], [4.371, 4.738, 12.848], [2.109, 5.174, 10.059], [3.01, 3.944, 6.899], [10.464, 6.344, 7.048], [6.355, 4.455, 5.685], [4.367, 0.51, 7.462], [0.282, 5.244, 16.027], [3.472, 9.086, 10.849], [6.272, 6.307, 9.568], [2.219, 2.569, 7.211], [7.271, 3.165, 6.099], [0.376, 2.791, 9.504], [5.487, 7.759, 9.728], [9.401, 7.14, 6.042], [5.075, 1.674, 8.365], [-0.228, 5.466, 20.558], [8.621, 10.63, 24.008], [6.845, 8.375, 20.826], [7.015, 5.48, 20.394], [5.121, 9.166, 22.615], [8.667, 4.208, 20.229], [1.621, 1.389, 22.428], [1.622, 3.915, 22.616], [6.872, 1.423, 24.384], [7.102, 6.985, 18.998], [4.364, 7.397, 15.216], [-0.009, 8.318, 20.851], [6.87, 8.048, 22.904], [3.369, 6.674, 24.376], [8.757, 5.59, 18.452], [4.567, 3.993, 17.148], [1.622, 10.632, 24.009], [3.372, 9.482, 24.436], [8.619, 1.384, 22.425], [5.295, 9.359, 19.82], [1.397, 8.434, 18.757], [1.417, 6.09, 13.708], [3.377, 8.843, 20.635], [6.959, 3.018, 20.833], [6.497, 2.048, 19.159], [3.371, 1.424, 24.379], [1.621, 9.164, 22.617], [8.792, 7.29, 14.733], [5.122, 6.64, 22.423], [1.597, 4.407, 20.28], [3.371, 2.799, 22.909], [8.621, 3.91, 22.62], [5.121, 5.383, 24.005], [6.868, 4.234, 24.434], [3.37, 8.05, 22.906], [-0.057, 1.612, 18.899], [6.87, 9.482, 24.431], [3.142, 7.082, 18.804], [3.348, 3.448, 20.843], [-0.128, 4.231, 24.434], [4.821, 0.75, 18.966], [5.122, 10.633, 24.008], [8.623, 9.161, 22.616], [-0.132, 6.672, 24.384], [8.578, 9.629, 20.553], [2.648, 4.836, 15.599], [8.624, 6.633, 22.424], [1.528, 9.69, 20.377], [1.615, 6.638, 22.426], [3.372, 4.233, 24.434], [1.486, 5.822, 18.684], [-0.125, 6.995, 19.173], [-0.129, 8.044, 22.91], [8.573, 2.583, 18.849], [4.93, 4.994, 20.677], [5.64, 4.469, 15.503], [-0.128, 9.481, 24.436], [6.87, 6.675, 24.376], [3.14, 5.883, 20.481], [1.621, 5.382, 24.008], [6.87, 2.796, 22.91], [8.688, 8.189, 19.226], [3.996, 5.785, 17.59], [-0.128, 2.796, 22.908], [5.121, 3.916, 22.614], [-0.279, 10.812, 20.404], [6.445, 8.91, 18.2], [1.955, 0.681, 19.066], [5.124, 1.39, 22.427], [8.621, 5.381, 24.008], [-0.131, 1.421, 24.38], [-0.06, 2.97, 20.716], [9.976, 10.257, 12.143], [7.14, 2.969, 15.475], [5.674, 10.716, 14.167], [1.645, 7.568, 15.926], [1.076, 3.311, 18.498], [5.042, 5.864, 14.254], [5.62, 1.988, 14.567], [1.389, 3.562, 16.557], [8.445, 4.358, 15.442], [3.43, 0.452, 17.547], [3.185, 2.486, 16.913], [1.98, 0.47, 12.055], [5.118, 7.044, 19.555], [5.238, 3.82, 19.028], [8.795, 6.084, 16.327], [3.968, 8.878, 18.002], [8.332, 1.454, 14.988], [2.025, 10.201, 16.423], [5.488, 8.402, 16.518], [0.158, 1.762, 13.562], [4.924, 10.354, 16.02], [-0.396, 10.388, 17.788], [7.05, 10.776, 20.013], [0.462, 9.196, 16.59], [9.916, 7.579, 17.169]]}, "run_times": ["melt and quench of 2 cells with the learned potential PET-MAD, 64 runs (169 atoms): 3,264 to 5,570 s each on 4 vCPUs (AMD EPYC, Intel Xeon).", "r²SCAN relaxation, 126 runs (169 atoms): 157 to 1,310 s each on 16 vCPUs (AMD EPYC, Intel Xeon).", "HSE06 single point, 3 runs (169 atoms): 434 to 859 s each on 16 vCPUs (AMD EPYC, Intel Xeon)."]}